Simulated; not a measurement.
{"series": "Substitutes for Ga, and its vacancy, at the 30° Shockley partial (P core) in GaP", "what_changes": "the defect", "about": "These values are gathered from the members' own records, and the series may have further members that aren't given here. A pair of members is compared in the methods that have both. The methods disagree on it if two put it in opposite orders, each by more than any stated margin, and it's otherwise too close to tell if one is within that margin. Signs are counted likewise. A percentage is null where the mean size is within the margin. Agreement between methods doesn't show that they're right.", "quantities": [{"quantity": "the binding energy at the best place found, with the Fermi level at mid-gap unless a note says otherwise, in eV (positive for attraction)", "methods_and_checks": ["Plane-wave PAW DFT, on periodic arrays of dislocations 1 to 4 nm apart. r²SCAN relaxed the structures, and the other methods are single points. This kind of calculation missed its small check against measurements. In Si, r²SCAN binds neutral O 44% and neutral B 90% more strongly than measured, and neutral Au 53% more weakly, though measurements average over sites. A weaker check of sites, mostly against images of nitride alloys, passed with 9 of 10: in eight cases in GaN, AlN and diamond (four from one experiment) r²SCAN puts the solute on the observed side of the core, as its size alone would, and in GaN it picks the dislocation that gathers more Al, but not the one that gathers more Mg. Binding energies in other hosts, and the charge levels, are unchecked."], "members": [{"member": "vacancy", "note": "Its charge is −1 at the core and −2 in the perfect crystal. Its record lists doubts.", "r²SCAN": 1.14, "HSE06": 1.42, "dielectric-dependent r²SCAN hybrid": 1.19}, {"member": "Be", "note": "Its charge is −1 at the core and −1 in the perfect crystal. Its record lists doubts.", "HSE06": 0.3, "dielectric-dependent r²SCAN hybrid": 0.3}, {"member": "B", "r²SCAN": 0.37, "HSE06": 0.38, "dielectric-dependent r²SCAN hybrid": 0.38}, {"member": "C", "note": "Its charge is −1 at the core and +1 in the perfect crystal. The guest has left its site and is bonded to Ga, as when it changes places with a neighbour, but only in the perfect crystal. Its record lists doubts.", "r²SCAN": 1.08, "HSE06": 0.87, "dielectric-dependent r²SCAN hybrid": 1.05}, {"member": "Mg", "note": "Its charge is −1 at the core and −1 in the perfect crystal. Its record lists doubts.", "r²SCAN": 0.68, "dielectric-dependent r²SCAN hybrid": 0.7}, {"member": "Al", "r²SCAN": 0.03, "HSE06": 0.02, "dielectric-dependent r²SCAN hybrid": 0.04}, {"member": "Si", "note": "Its charge is −1 at the core and +1 in the perfect crystal. Its record lists doubts."}, {"member": "P", "note": "Its charge is 0 at the core and +1 in the perfect crystal.", "r²SCAN": 1.24, "HSE06": 1.2, "dielectric-dependent r²SCAN hybrid": 1.21}, {"member": "Ti", "note": "Its charge is −2 at the core and 0 in the perfect crystal. Its record lists doubts."}, {"member": "Cr", "note": "Its charge is −1 at the core and −1 in the perfect crystal. Its record lists doubts.", "r²SCAN": 1.2, "HSE06": 1.27, "dielectric-dependent r²SCAN hybrid": 1.25}, {"member": "Mn", "note": "Its charge is −1 at the core and −1 in the perfect crystal. Its record lists doubts.", "r²SCAN": 0.61, "HSE06": 0.65, "dielectric-dependent r²SCAN hybrid": 0.65}, {"member": "Ni", "note": "Its charge is −1 at the core and −1 in the perfect crystal. The main value in HSE06 and the dielectric-dependent r²SCAN hybrid is for another structure at the core, which was relaxed with 2 μB, while r²SCAN's has 0. Its record lists other doubts.", "r²SCAN": 0.79, "dielectric-dependent r²SCAN hybrid": 0.66}, {"member": "Cu", "note": "Its charge is −2 at the core and −2 in the perfect crystal. Its record lists doubts.", "r²SCAN": 0.7}, {"member": "Zn", "note": "Its charge is −1 at the core and −1 in the perfect crystal. Its record lists doubts.", "r²SCAN": 0.41, "HSE06": 0.45, "dielectric-dependent r²SCAN hybrid": 0.44}, {"member": "Ge", "note": "Its charge is −1 at the core and +1 in the perfect crystal. Its record lists doubts.", "HSE06": 0.2, "dielectric-dependent r²SCAN hybrid": 0.4}, {"member": "As", "note": "Its charge is 0 at the core and +1 in the perfect crystal.", "r²SCAN": 1.27, "HSE06": 1.23, "dielectric-dependent r²SCAN hybrid": 1.26}, {"member": "Cd", "note": "Its charge is −1 at the core and −1 in the perfect crystal. Its record lists doubts.", "r²SCAN": 0.66, "HSE06": 0.67, "dielectric-dependent r²SCAN hybrid": 0.68}, {"member": "In", "r²SCAN": 0.26, "HSE06": 0.25, "dielectric-dependent r²SCAN hybrid": 0.27}, {"member": "Sn", "note": "Its charge is −1 at the core and +1 in the perfect crystal. Its record lists doubts."}, {"member": "Au", "note": "Its charge is −1 at the core and −2 in the perfect crystal. Its record lists doubts.", "r²SCAN": 1.09, "HSE06": 1.13, "dielectric-dependent r²SCAN hybrid": 1.13}]}]}